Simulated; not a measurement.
{"formula": "CdGeAs2", "space_group": "I-42d", "property": "the electronic and static permittivities, Born charges and optical vibrations at Γ", "method": {"name": "the dielectric response, starting from the crystal as relaxed in r²SCANh", "program": "our DFT code", "as_run": ["Our DFT code calculated the response to a field and the vibrations at Γ by perturbation theory in r²SCANh, for the relaxed crystal. The force constants come from a coarser k-mesh than usual, and are corrected by the change that r²SCAN shows between the two."], "in_general": "Perturbation theory gives the electronic permittivity and, except in most magnets, the Born charges. Where it can't take the ground state's functional, another stands in. Harmonic vibrations give the ions' part. Against measurements, r²SCAN's electronic permittivity was typically 5% off (HSE06's 2%), at worst 31% high or 66% low, and the top frequency 3%. Across 120 crystals, r²SCAN's static permittivity was typically 4% off below 20, and 21% above. Our DFT code gives the electrons' response and force constants. A repeat uses VASP. Our own scripts take slopes where runs give only forces or Berry phases, impose symmetry and sum rules, find the modes, and apply Gonze and Lee's formulas."}, "notes": ["Our DFT code calculated the response to a field and the vibrations at Γ by perturbation theory in r²SCANh, for the relaxed crystal. The force constants come from a coarser k-mesh than usual, and are corrected by the change that r²SCAN shows between the two."], "caution": "Some of these results are doubtful; see the notes after them.", "structure": {"cell": {"a": 5.966, "c": 11.26}, "sites": [["Cd", "4a", 0, 0, 0], ["Ge", "4b", 0, 0, 0.5], ["As", "8d", 0.2794, 0.25, 0.125]], "relaxed_in": "r²SCANh", "starting_structure": "a calculated one from the Materials Project"}, "values": {"electronic_permittivity": null, "static_permittivity": null, "refractive_index": null, "birefringence": null, "lowest_optical_vibration_at_Γ_in_cm⁻¹": null, "highest_vibration_at_Γ_without_the_longitudinal_shift_in_cm⁻¹": null, "highest_vibration_at_Γ_with_the_longitudinal_shift_in_cm⁻¹": null}, "notes_on_the_results": {"notes": ["This tool's values are printed only as calculated, and are too unsure to count as results. The response to a field didn't converge with the k-points of our usual mesh, and no finer one was run.", "Electronic permittivity ε∞, with the ions held: 11.30 in the plane of a and b and 12.18 along c, with a mean of 11.59. Well below the gap and above the vibrations, the mean gives a refractive index of 3.405, and the birefringence is 0.129, with the higher index for a field along c.", "Born charges in e, as means over directions: Cd +2.26 (principal values +2.00, +2.40 and +2.40), Ge +1.96, As −2.11.", "Static permittivity, with the ions free and the cell held: 13.8 in the plane of a and b and 14.3 along c, with a mean of 14.0. Of the 2.38 that the ions add to the mean, 0.65 comes from the vibration at 269 cm⁻¹ (kinetic energy 54% Ge and 46% As), 0.44 from that at 158 cm⁻¹ (47% Cd, 30% Ge and 24% As) and 0.41 from that at 202 cm⁻¹ (74% As and 22% Cd). The lowest vibration that adds 0.1 or more is at 75 cm⁻¹ (45% Cd, 30% Ge and 25% As), and adds 0.10. The polar vibrations' mean frequency, weighted by what each adds and taken over inverse squares, is 167 cm⁻¹. That leaves out those under 75 cm⁻¹, which together add only 0.04.", "Optical vibrations at Γ, without the longitudinal shift, in cm⁻¹: 49* (×2), 75, 75*, 96* (×2), 158* (×2), 186, 192, 195, 197* (×2), 202*, 209, 254, 255* (×2), 268*, 269* (×2). Those marked * are infrared-active. The lowest one's kinetic energy is 63% Cd and 32% As, and the highest one's 54% Ge and 46% As. With the field that a long polar wave brings, the highest frequency in any direction is 282 cm⁻¹."], "on_the_method": {"caveats": ["This tool's values are printed only as calculated, and are too unsure to count as results."]}}, "run_times": {"this_calculation": ["Our DFT code, r²SCANh DFPT Γ-point phonons with their ground state (8 atoms, 32 k-points): 7.7 min on 16 vCPUs (Intel Xeon).", "Our DFT code, r²SCAN DFPT Γ-point phonons with their ground state (8 atoms, 32 k-points): 1.9 min on 4 vCPUs (AMD EPYC).", "Our DFT code, r²SCAN DFPT Γ-point phonons with their ground state (8 atoms, 200 k-points): 3.2 min on 16 vCPUs (AMD EPYC).", "Our DFT code, r²SCANh single point (8 atoms, 36 k-points): 25 s on 16 vCPUs (AMD EPYC).", "Our DFT code, r²SCANh DFPT permittivity and Born charges with their ground state (8 atoms, 36 k-points): 5.8 min on 16 vCPUs (AMD EPYC).", "Together these used 4.7 vCPU-hours."]}}